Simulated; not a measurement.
{"formula": "La2BeGa2O7", "space_group": "P-42_1m", "property": "band gap", "method": {"name": "HSE06, without phonons or spin–orbit coupling, but for the values that name the coupling", "program": "dft", "known_error": "In our tests on crystals other than halides to which it gave 4 to 6 eV, HSE06 missed 14 measured band gaps by 0.4 eV on average, nearly always too narrow, and 28 edges of absorption by as much, either way."}, "structure": {"cell": {"a": 7.782, "c": 5.249}, "sites": [["La", "4e", 0.1673, 0.6673, 0.487], ["Be", "2a", 0, 0, 0], ["Ga", "4e", 0.3496, 0.8496, 0.0299], ["O", "2c", 0, 0.5, 0.8126], ["O", "4e", 0.3653, 0.8653, 0.6846], ["O", "8f", 0.0893, 0.1474, 0.8112]], "relaxed_in": "r²SCAN", "starting_structure": "a calculated one from the Materials Project"}, "values": {"band_gap_eV": 5.5, "gap_type": "direct", "valence_top_at": "Γ", "conduction_bottom_at": "Γ", "least_direct_gap_eV": 5.5, "band_gap_with_spin_orbit_eV": 5.48}, "ground_state": {"method": "r²SCAN", "program": "dft", "energy_above_hull_meV_per_atom": 46, "band_gap_eV": 4.46, "magnetic_order": "none"}, "notes_on_the_results": {"notes": ["The gap with spin–orbit coupling is HSE06's, less the 0.02 eV that the coupling takes from the gap in r²SCAN on this structure."]}, "run_times": {"this_property": ["HSE06 single point with band energies (24 atoms, 16 k-points, bands at 1 k-point): 20 s on 16 vCPUs (Intel Xeon).", "r²SCAN+SOC single point with band energies (24 atoms, 24 k-points, with a search for the band edges over many further k-points): 88 s on 16 vCPUs (Intel Xeon).", "Together these used 29 vCPU-minutes.", "Of these, the runs added for a study of the band edges with spin–orbit coupling (methods run: r²SCAN+SOC) used 23 vCPU-minutes.", "A calculation may also rest on runs that weren't added for it."]}}